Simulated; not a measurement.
{"formula": "K2P3", "space_group": "Fmmm", "property": "lattice thermal conductivity", "of": {"temperature_K": 300}, "method": {"name": "the phonons' Boltzmann equation with three-phonon, four-phonon and isotope scattering, and wave-like tunnelling between branches, on forces from r²SCAN+rVV10", "program": "The DFT code, phono3py 4.13 and FourPhonon 1.3, with our own scripts for the force constants", "known_error": "In our tests near 300 K, some in PBEsol, crystals that were too anharmonic for this method or had imaginary modes came out at 0.3 to 4 times the measured value."}, "notes": ["An element's sites are numbered in the order in which the structure lists them.", "Wavevectors q are in the reciprocal axes of the conventional cell."], "caution": "Some of these results are doubtful; see the notes after them.", "values": {"conductivity_W_per_m_K": null}, "structure": {"cell": {"a": 8.528, "b": 9.277, "c": 14.135}, "sites": [["K", "8f", 0.25, 0.25, 0.25], ["K", "8h", 0, 0.2275, 0], ["P", "8i", 0, 0, 0.3466], ["P", "16n", 0.2184, 0, 0.4238]], "relaxed_in": "r²SCAN+rVV10", "starting_structure": "a calculated one from the Materials Project"}, "ground_state": {"method": "r²SCAN+rVV10", "program": "dft", "energy_above_hull_meV_per_atom": 0, "magnetic_order": "none"}, "notes_on_the_results": {"notes": ["The conductivity isn't settled, since at 300 K the calculated widths of its phonons are on average 9.4% of their frequencies, and we trust this perturbation theory only up to 8%. Without four-phonon scattering, whose calculated rates are unsure once they are so high, the mean width would be 4.0%. The fitted force constants give no imaginary phonon.", "The solution itself came to 1.15 W/(m K), as a mean over directions. That and the figures below may be far off, and count as no values. In our tests, crystals that were too anharmonic mostly came out at 0.4 to 0.9 times their measured conductivities, but CuI at 4 times. The force constants were fitted to the forces in 128 randomly displaced supercells, with Born charges found by perturbation theory with r²SCAN.", "By direction, the solution came to 1.18 W/(m K) along a, 1.30 along b and 0.98 along c.", "The heat capacity is 1.34 MJ/(m³ K). In displacements as large as classical thermal motion's, the cubic forces are 21% of the harmonic ones. The strongest bonds set that figure, which says little of a loosely held atom. Over all the modes, most of which carry little heat, the phonons' widths are on average 9.4% of their frequencies, and would be 4.0% without four-phonon scattering. Four-phonon collisions make 15% of the scattering of those that carry the heat.", "Half of the heat is carried by phonons below 35 cm⁻¹, and nine tenths below 91, in a spectrum that reaches 516 and whose widest gap runs from 210 to 354. Half is carried by free paths of over 21 nm, in modes that hold 0.66% of the heat capacity. Half is carried by phonons that are faster than 2.2 km/s, and half by those that live longer than 7.1 ps. These medians follow whichever modes still carry the heat, so more scattering can raise them.", "By frequency, in steps of 20 cm⁻¹ from zero, the shares of the heat are 23, 33, 24, 6, 7 and 3%, with 5% above 120. By branch, counted from the lowest at each wavevector, the first 6 carry 30, 27, 24, 2, 4 and 2%, and the other 24 together 11%.", "These are the 8 modes with the largest shares of the heat on this mesh of 980 wavevectors, each with its number of equivalent wavevectors, its frequency, speed and lifetime, and their joint share: branch 3 at q = (0, 1/7, 0), ×2, 24 cm⁻¹, 4.6 km/s, 33 ps, 3.9%; branch 1 at q = (1/7, 0, 0), ×2, 12 cm⁻¹, 2.1 km/s, 120 ps, 3.4%; branch 1 at q = (0, 0, 1/5), ×2, 10 cm⁻¹, 2.0 km/s, 140 ps, 2.9%; branch 3 at q = (0, 0, 1/5), ×2, 20 cm⁻¹, 4.1 km/s, 32 ps, 2.7%; branch 3 at q = (1/7, 0, 1/5), ×4, 28 cm⁻¹, 3.8 km/s, 18 ps, 2.6%; branch 2 at q = (0, 1/7, 1/5), ×4, 17 cm⁻¹, 2.4 km/s, 46 ps, 2.5%; branch 3 at q = (1/7, 1/7, 1/5), ×8, 38 cm⁻¹, 4.2 km/s, 6.2 ps, 1.9%; branch 1 at q = (1/7, 1/7, 1/5), ×8, 20 cm⁻¹, 2.1 km/s, 22 ps, 1.8%. The modes nearest Γ also stand for the longer waves that the mesh misses, so their shares, and those of the lowest frequencies, depend on the mesh. The four-phonon rates are sampled at random, so the lifetime and share of a mode that is scattered mostly that way can be far off.", "It would be 26% higher without four-phonon scattering, the same with one isotope of each element, and 1% lower by relaxation times, which treat every collision as resisting the flow. Tunnelling between modes gives 15% of it, or 0.17 W/(m K), which is left out of the shares of the heat above. Our own correction for the longest sound waves, which phono3py's mesh samples poorly, gives 12% of the conductivity. In grains of 100 nm, whose walls scatter every phonon, it is 0.90 W/(m K), or 78% as much. That includes 0.17 W/(m K) of tunnelling, which was calculated again with the walls' scattering added to the modes' widths. Of the heat in those grains, tunnelling aside, half is carried below 43 cm⁻¹ and nine tenths below 101, and the lowest three branches carry 75%. With tunnelling, the conductivity within such a grain is 0.94 W/(m K) along a, 1.03 along b and 0.73 along c. Tunnelling isn't calculated again for the mean values without four-phonon scattering and with one isotope of each element, but is held at 0.17 W/(m K).", "By the fitted force constants, the lowest optical mode at Γ is 61 cm⁻¹, moving the atoms mostly along b, with 93% of its kinetic energy on P (52% on P2 and 41% on P1); and the lowest mode of the waves that double the cell, at the zone-boundary point q = (0, 0, 1), is 38 cm⁻¹, moving the atoms mostly along a, with 66% of its kinetic energy on P (45% on P2 and 21% on P1) and 34% on K (29% on K2). Under 40 cm⁻¹ the fit can be off by tens of cm⁻¹, and can hide a weak instability. A mode can be low because its atoms are heavy, so these shares needn't show which atom is held most loosely.", "At 300 K its phonons are strongly damped. Heat then also shifts their frequencies, which is left out, and can change the value by a third or more.", "A separate calculation of its harmonic spectrum, by frozen waves, found no imaginary mode at its own wavevectors.", "The remaining notes are on the crystal's structure and ground state.", "At its size, the gap in r²SCAN+rVV10 is typically 20 to 40% too narrow, by our tests, and can be under half the real one."]}, "run_times": {"this_property": ["Drawing of randomly displaced supercells: 2 s on 4 vCPUs (AMD EPYC).", "r²SCAN+rVV10 single point, 122 runs: from 5 s (30 atoms, 2×2×2 k-mesh) to 19 s (50 atoms, 2×2×2 k-mesh) on 16 vCPUs (AMD EPYC), summing to 19 min.", "r²SCAN+rVV10 single point, 10 runs (30 atoms, 6 k-points): 13 to 20 s each on 4 vCPUs (AMD EPYC), summing to 2.7 min.", "r²SCAN DFPT permittivity and Born charges with their ground state (10 atoms, 75 k-points, further k-points of its own for the field's response): 20 s on 16 vCPUs (AMD EPYC).", "phono3py and FourPhonon, phonon Boltzmann transport with three-phonon scattering and randomly sampled four-phonon processes, after a fit of force constants to given forces (10 atoms, 980 three-phonon q-points): 3.2 min on 16 vCPUs (Intel Xeon).", "Together these used 6.3 vCPU-hours."]}}